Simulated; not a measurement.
{"formula": "BeTe", "space_group": "R-3m", "property": "Bader charges", "method": {"name": "r²SCAN+rVV10, with Bader's analysis of the density", "program": "our DFT code", "known_error": "In our tests on over 100 crystals, our DFT code's and VASP's mean charges of an element differed by 0.01 e in the median, and by about 0.3 e at most, in perchlorates, where our DFT code's match a calculation with all the electrons."}, "notes": ["A Bader charge is not an oxidation state: in a salt it's usually smaller, and in an alloy it also counts how the atoms share the space.", "Our own script averages the atoms' charges, and gives any maximum of the density on a bond between two like atoms of a non-metal or metalloid to those atoms.", "The values leave out spin–orbit coupling.", "The remaining notes are on the crystal's structure and ground state.", "The gap in r²SCAN+rVV10 is typically 20 to 30% too narrow, by our tests.", "With spin–orbit coupling a gap in r²SCAN+rVV10 is usually too narrow, so it needn't be nearer the real one than the gap without."], "structure": {"cell": {"a": 3.953, "c": 20.874}, "sites": [["Be", "6c", 0, 0, 0.1279], ["Te", "6c", 0, 0, 0.2485]], "relaxed_in": "r²SCAN+rVV10", "starting_structure": "a calculated one from the Alexandria database"}, "values": {"mean_charges_e": {"Be": 1.56, "Te": -1.56}, "mean_basin_volumes_Å3": {"Be": 2.9, "Te": 44.2}}, "ground_state": {"method": "r²SCAN+rVV10", "program": "our DFT code", "energy_above_hull_meV_per_atom": 109, "magnetic_order": "none"}, "notes_on_the_results": {"notes": ["The remaining notes are on the crystal's structure and ground state.", "The crystal lies 109 meV per atom above another structure of this formula, one from the Materials Project in space group F-43m."]}, "run_times": {"this_property": ["Our DFT code, r²SCAN+rVV10 single point with Bader charges (4 atoms, 400 k-points): 7 s on 4 vCPUs (AMD EPYC)."]}}